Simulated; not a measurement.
{"step": "ring-C6* → chain-C6*", "abbreviations": {"ring-C6": "a ring of bare carbon atoms, C6", "chain-C6": "a chain of bare carbon atoms, C6"}, "face": "CoAl(110)", "about": "Part of a survey of atoms and small clusters of C, B, Si and P, some with N or O, which a precursor or co-reactant might leave in the thermal atomic layer deposition of CoAl on itself. The slab was cut from the crystal at rev-vdW-DF2's lattice (a = 2.839 Å), and is 6.2 Å thick, with its lowest 50% of atoms held and Al and Co outermost. It's the face that NiAl and RhAl have lowest in rev-vdW-DF2, and its surface energy is 5% above that of CoAl's own lowest, (210), at the middle of the film's range of chemical potentials. In rev-vdW-DF2's tests of this slab with Cl, CO and an adatom, a finer k-mesh than the energies' moved an energy of adsorption by up to 0.02 eV (0.8%), a wider cell (where the site was the same) by 0.006 eV (0.3%), and more held layers by 0.04 eV (1.9%), where the percentages are of those energies' mean size. The clean slab has no moment in rev-vdW-DF2, but r²SCAN+rVV10 has a magnetic state that is 41 meV an atom lower, which isn't used.", "method": "Plane-wave PAW DFT in our DFT code. rev-vdW-DF2 made the structures and vibrations, from starts that learned potentials proposed, and r²SCAN+rVV10, optB88-vdW and RPBE are single points on those structures. optB88-vdW is close kin to rev-vdW-DF2, so their agreement shows little, and RPBE has no dispersion, so it binds large fragments too weakly. A star marks what is adsorbed. Each fragment is alone in its cell on a clean face, where a film that grows is crowded and rough. Energies are electronic, with no zero-point energy unless they say so. The slab is Al32Co32, with its lowest 32 atoms held, in a cell of 0.91 nm² by 20 Å, with a dipole correction. Its k-mesh is 2×2 shifted for structures and 3×3 shifted for energies, which are extrapolated from a Gaussian smearing of 0.2 eV. Each energy had a search for lower electronic states. rev-vdW-DF2's also tested for a magnet, and the other methods have spin only where it found one. Wavenumbers are with the slab held still, so by the reduced mass the stretch of a bond to one of its atoms is too low, by up to about half where that atom is much the lighter. Reactants and products are each at their lowest found, and apart, from runs that aren't among those timed here. Atoms count as bonded within 1.22 times the sum of their covalent radii plus 0.1 Å, and hollows of different stacking aren't told apart.", "search": "The learned potential PET-MAD began 18 scans and 40 guesses with the bonds half made, and refined the lowest, which it also tried at 24 other places. Another learned potential climbed from 32 copies of the lowest tops. DFT tried 4 of the lowest paths, and a lower one may exist. Moves between sites and conformers are taken to be faster than the step. One calculator jumped between all these structures, which is the likely cause of any warning on its trajectory's energy.", "known_errors": ["Against 15 barriers of small molecules on Ru, Rh, Ir and NiAl, derived from measurements (three are those of functionals that match molecular beams, one of them RPBE), the mean absolute error was 0.41 eV (46% of the mean size) in rev-vdW-DF2, 0.50 (55%) in r²SCAN+rVV10, 0.35 (39%) in optB88-vdW and 0.16 (18%) in RPBE. On average rev-vdW-DF2 put the 7 from the gas 0.56 eV (77%) too low, the 5 splittings on the surface 0.29 eV (31%) too low and the 3 recombinations 0.28 eV (22%) too high. In rev-vdW-DF2, 29 differences between them of over 0.2 eV (0.87 on average) were 58% off, and 86% had the right sign. So rev-vdW-DF2 missed our pass mark (0.2 eV and 25%, with differences under 50% off and 85% right in sign). RPBE met it. Trends between faces are barely tested. No measured case had a halogen, a precursor or a large ligand, or was on Mo or a silicide.", "No measured case had B, Si, P, a bare cluster or a C–C scission, and the error in an energy of formation grows with each atom.", "A random 162 steps were searched again on PET-MAD alone, about three times as hard and from another seed. In rev-vdW-DF2 its top was over 0.1 eV lower (about 14% of a typical barrier) in 24, and that much higher in 11. Only 10 of the lower ones were converged saddles that lead to the products, and those were at most 0.5 eV lower.", "As a test of the program alone, VASP made r²SCAN+rVV10 single points on the same structures for 1099 steps of smaller fragments without spin. Its barriers differed from our DFT code's by a mean 0.004 eV (0.6% of their mean size), and by at most 0.03."], "outcome": "The top is a saddle that was converged on DFT's forces, with a negative curvature along its mode. DFT relaxations from its two sides gave the structures before and after it. Those could stop at 0.05 eV/Å, so either may be a shelf and no true minimum.", "top_above_the_reactants_eV": {"rev-vdW-DF2": 0.76, "r²SCAN+rVV10": 0.95, "optB88-vdW": 0.61, "RPBE": 0.71, "range": "0.34 eV, 45% of their mean size (0.34 eV without RPBE)"}, "reaction_energy_eV": {"rev-vdW-DF2": -1.61, "r²SCAN+rVV10": -1.48, "optB88-vdW": -1.83, "RPBE": -1.95, "range": "0.47 eV, 27% of their mean size (0.35 eV without RPBE)", "signs": "agree"}, "rates": {"about": "By transition-state theory, at kT/h over the highest in free energy of the top and the two sides, with no tunnelling, diffusion or count of equivalent paths. Where two fragments meet, a constant is per site, and is to be multiplied by both coverages. The adsorbate's atoms vibrate harmonically on a rigid slab, with imaginary modes and those under 50 cm⁻¹ raised to that, which understates the entropy of what is loosely bound.", "°C": [200, 300, 400], "forward": {"rev-vdW-DF2_zero_point_change_to_the_top_eV": -0.06, "rev-vdW-DF2_prefactor_over_the_top_at_300_°C_per_s": "1.1e+13", "log10_rate_constant_per_s": {"rev-vdW-DF2": [5.5, 6.9, 7.9], "r²SCAN+rVV10": [3.6, 5.3, 6.5], "optB88-vdW": [7.1, 8.2, 9.0], "RPBE": [6.1, 7.4, 8.3], "range": [3.5, 2.9, 2.5], "range_without_RPBE": [3.5, 2.9, 2.5]}}, "backward": {"rev-vdW-DF2_zero_point_change_to_the_top_eV": -0.02, "rev-vdW-DF2_prefactor_over_the_top_at_300_°C_per_s": "2.3e+11", "log10_rate_constant_per_s": {"rev-vdW-DF2": [-13.6, -9.3, -6.3], "r²SCAN+rVV10": [-14.2, -9.8, -6.7], "optB88-vdW": [-14.5, -10.0, -6.9], "RPBE": [-16.6, -11.8, -8.4], "range": [3.0, 2.5, 2.1], "range_without_RPBE": [0.9, 0.7, 0.6]}}}, "in_rev-vdW-DF2": {"apart": {"ring-C6*": "C to 2 Al and 1 Co (×4); C to 1 Al and 2 Co (×2)", "chain-C6*": "C to 2 Al and 2 Co (×2); C to 1 Co (×2)"}, "along_the_path": {"before": {"eV_against_the_top_on_the_structures_mesh": -0.47, "parting_C2–C3_Å": 1.47, "bonded": "C to 1 Co (×2); C to 2 Al and 1 Co (×2); C to 1 Al and 1 Co (×2)"}, "top": {"eV_against_the_top_on_the_structures_mesh": 0.0, "parting_C2–C3_Å": 1.97, "bonded": "C to 1 Co (×2); C to 2 Al and 1 Co (×3); C to 1 Al and 1 Co"}, "after": {"eV_against_the_top_on_the_structures_mesh": -1.87, "parting_C2–C3_Å": 4.29, "bonded": "C to 1 Co; C to 1 Al and 2 Co (×2); C to 1 Al and 1 Co (×3)"}}, "at_the_top": {"bonds_to_the_slab_Å": {"C1–Co(s)": [1.98], "C2–Al(s)": [2.01, 2.47], "C2–Co(s)": [2.12], "C3–Co(s)": [1.88], "C3–Al(s)": [2.05], "C4–Co(s)": [2.01], "C4–Al(s)": [2.09, 2.53], "C5–Co(s)": [2.11], "C5–Al(s)": [2.12, 2.46], "C6–Co(s)": [1.94]}, "own_bonds_Å": {"C1–C2": 1.34, "C3–C4": 1.39, "C4–C5": 1.45, "C1–C6": 1.38, "C5–C6": 1.39}, "bader_charge_e": -2.7, "bader_charges_e": {"C1": -0.24, "C2": -0.71, "C3": -0.52, "C4": -0.47, "C5": -0.57, "C6": -0.19}, "work_function_eV": {"clean": 5.0, "with_it": 5.17}, "d_band_centre_of_the_bonded_atoms_when_clean_eV": -0.72, "largest_move_of_a_slab_atom_Å": 0.43, "wavenumbers_cm-1": "471i 180 236 252 361 381 400 429 460 511 540 596 690 873 1017 1196 1238 1466", "structure_Å": "C1 0.00 0.00 1.67; C2 -1.32 -0.11 1.44; C3 -2.09 1.69 1.23; C4 -1.05 2.60 1.31; C5 0.38 2.37 1.46; C6 0.86 1.08 1.67; Co(s) -0.10 -0.85 -0.12; Al(s) -0.91 1.45 -0.42; Al(s) -2.66 -0.82 0.12; Co(s) -3.41 1.61 -0.10; Al(s) 0.72 3.92 0.07; Co(s) -1.79 3.80 -0.12; Co(s) 1.55 1.54 -0.08"}}, "run_times": ["a search for a fragment's poses with the learned potential PET-MAD (70 atoms): 257 s on 16 vCPUs (AMD EPYC).", "a search for a step's saddles with the learned potential PET-MAD (70 atoms): 293 s on 16 vCPUs (Intel Xeon).", "rev-vdW-DF2 search for a saddle and its ends in our DFT code, with the learned potential PET-MAD choosing the steps, 2 runs (70 atoms): 229 to 710 s each on 16 vCPUs (AMD EPYC, Intel Xeon).", "rev-vdW-DF2 relaxation of a slab in our DFT code (64 atoms): 17 s on 16 vCPUs (AMD EPYC).", "rev-vdW-DF2 single point on a slab in our DFT code, with a search for lower electronic states, 3 runs (64 to 70 atoms): 13 to 593 s each on 16 vCPUs (AMD EPYC, Intel Xeon).", "r²SCAN+rVV10 single point on a slab in our DFT code, with a search for lower electronic states, 2 runs (64 to 70 atoms): 79 to 179 s each on 16 vCPUs (AMD EPYC, Intel Xeon).", "optB88-vdW single point on a slab in our DFT code, with a search for lower electronic states, 2 runs (64 to 70 atoms): 22 to 28 s each on 16 vCPUs (AMD EPYC).", "RPBE single point on a slab in our DFT code, with a search for lower electronic states, 2 runs (64 to 70 atoms): 27 to 37 s each on 16 vCPUs (AMD EPYC, Intel Xeon).", "searches for saddles and their ends with a learned potential, and not DFT (70 atoms): 11 s on one shared H100.", "rev-vdW-DF2 force constants of an adsorbate by finite differences in our DFT code (70 atoms): 290 s on 16 vCPUs (AMD EPYC)."]}